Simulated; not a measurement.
{"formula": "BaTmCo4O7", "space_group": "P1", "property": "Bader charges", "method": {"name": "r²SCAN+U (U = 2.3 eV on Co), with Bader's analysis of the density", "program": "our DFT code", "known_error": "In our tests on ten compounds of lanthanides with 4f in the core, our DFT code's charge on the lanthanide was 0.03 to 0.08 e higher than VASP's, and no other element's differed by more."}, "notes": ["Sites are numbered by element in the order of the structure's list, and are given only where an element's atoms differ by 0.05 e or more.", "A Bader charge is not an oxidation state: in a salt it's usually smaller, and in an alloy it also counts how the atoms share the space.", "Our own script averages the atoms' charges, and gives any maximum of the density on a bond between two like atoms of a non-metal or metalloid to those atoms.", "The remaining notes are on the crystal's structure and ground state.", "Tm is calculated as trivalent, with its 4f electrons held in the core, so their moment and levels are left out. Its PAW file is pslibrary's, regenerated with an added f projector that was set by agreement with VASP.", "Tm's empty 4f level may really lie below the conduction band, and narrow the gap.", "In our tests on oxides, the gap in r²SCAN with a U missed measured ones by 0.5 eV on average, and was about as often too wide as too narrow.", "r²SCAN+U can choose the wrong magnetic order, or give one to a crystal that really has none.", "With a U, an order of the d orbitals can distort a crystal far more than it really does."], "caution": "The crystal's structure or ground state is in some doubt; see the notes after the results.", "values": {"mean_charges_e": {"Ba": 1.6, "Tm": 2.21, "Co": 1.36, "O": -1.32}, "charges_of_unlike_sites_e": {"Co1": 1.29, "Co2": 1.29, "Co3": 1.28, "Co4": 1.56, "Co5": 1.3, "Co6": 1.3, "Co7": 1.29, "Co8": 1.56, "O1": -1.37, "O2": -1.36, "O3": -1.35, "O4": -1.3, "O5": -1.29, "O6": -1.36, "O7": -1.36, "O8": -1.31, "O9": -1.29, "O10": -1.27, "O11": -1.26, "O12": -1.31, "O13": -1.36, "O14": -1.32}, "mean_basin_volumes_Å3": {"Ba": 24.3, "Tm": 12.2, "Co": 10.5, "O": 13.7}}, "structure": {"cell": {"a": 6.261, "b": 6.269, "c": 10.239, "alpha": 90.42, "beta": 90.29, "gamma": 119.84}, "sites": [["Ba", "1a", 0, 0, 0], ["Ba", "1a", 0.3286, 0.6712, 0.5043], ["Tm", "1a", 0.002, 0.996, 0.6235], ["Tm", "1a", 0.3235, 0.679, 0.1242], ["Co", "1a", 0.012, 0.4918, 0.8132], ["Co", "1a", 0.3229, 0.1594, 0.3143], ["Co", "1a", 0.4846, 0.9973, 0.8141], ["Co", "1a", 0.5114, 0.5213, 0.8203], ["Co", "1a", 0.6588, 0.338, 0.5615], ["Co", "1a", 0.6691, 0.3325, 0.0627], ["Co", "1a", 0.8156, 0.6837, 0.3144], ["Co", "1a", 0.8526, 0.1856, 0.3165], ["O", "1a", 0.0023, 0.4374, 0.0019], ["O", "1a", 0.1347, 0.8364, 0.2314], ["O", "1a", 0.1596, 0.8127, 0.7372], ["O", "1a", 0.1806, 0.3681, 0.269], ["O", "1a", 0.2035, 0.3433, 0.7459], ["O", "1a", 0.3263, 0.1063, 0.5], ["O", "1a", 0.4386, 0.0013, 0.0008], ["O", "1a", 0.5488, 0.5536, 0.0013], ["O", "1a", 0.6608, 0.8714, 0.2527], ["O", "1a", 0.6655, 0.3441, 0.7557], ["O", "1a", 0.6705, 0.3368, 0.2562], ["O", "1a", 0.6911, 0.8518, 0.7663], ["O", "1a", 0.7676, 0.671, 0.5018], ["O", "1a", 0.8768, 0.2136, 0.5013]], "relaxed_in": "r²SCAN+U (U = 2.3 eV on Co)", "starting_structure": "a calculated one from the Open Quantum Materials Database"}, "ground_state": {"method": "r²SCAN+U", "program": "our DFT code", "energy_above_hull_meV_per_atom": 3, "magnetic_order_without_4f_moments": "ferrimagnetic", "kind_of_order_is_decided_in_this_method": false}, "notes_on_the_results": {"notes": ["The remaining notes are on the crystal's structure and ground state.", "The crystal's relaxation began in space group Cc with 26 atoms in the primitive cell, and didn't keep that symmetry.", "The magnetic order is undecided, since the lowest states are too close to rank with confidence. Its opposed Co moments are equal, as in an antiferromagnet, and it counts as ferrimagnetic only because no symmetry relates their sites."]}, "run_times": {"this_property": ["Our DFT code, r²SCAN+U single point with Bader charges (26 atoms, 120 k-points, spin-polarised): 3.4 min on 16 vCPUs (AMD EPYC)."]}}